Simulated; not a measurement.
{"formula": "MnTiMoO6", "space_group": "P4_2nm", "property": "magnetic ordering temperature, exchange couplings and magnons", "method": {"name": "r²SCAN linear response, with a classical Monte Carlo", "program": "The DFT code and UppASD 6.0.2", "known_error": "On insulators it came within a fifth of the measured ordering temperature for 10 of 16 in our first test, but within a quarter for only 3 of 11 in a second, where it gave 0.5 to 5 times the measured one."}, "notes": ["The spins are turned slightly, with all the electrons free to relax, and the energy is mapped on E = −Σ J e·e over pairs of unit vectors, so a positive J favours parallel spins.", "The response is on a k-mesh of 144 points, with 192 empty bands and a smearing of 0.05 eV.", "Moments on 4d and 5d elements, here Mo, often shrink when they're turned far, which this model leaves out. Of the insulators on which we first tested this response against measurement, only one had such spins.", "The response leaves out the U with which the crystal was relaxed.", "The Curie–Weiss temperature is much rougher than an ordering temperature, and can have the wrong sign where couplings compete.", "A coupling's neighbours are the number of such pairs that an atom of its first site has, on average.", "For Cr, Mn, Fe and Ni, r²SCAN's couplings are about 1.1 to 1.7 times too strong (judging by Alaei et al., arXiv:2504.15764). Classical spins order too low, which partly hides that in the temperature.", "The remaining notes are on the crystal's structure and ground state.", "The gap in r²SCAN+U may be too narrow, but a U on Mo or W can also open a gap in a crystal that is really a metal.", "r²SCAN+U can choose the wrong magnetic order, or give one to a crystal that really has none."], "caution": "Some of these results are doubtful; see the notes after them.", "values": {"curie_temperature_K": 335, "mean_field_temperature_K": 561, "curie_weiss_temperature_K": 102, "model_keeps_the_order": true, "magnon_bandwidth_meV": 506, "spin_wave_stiffness_meV_Å2": 157, "exchange_stiffness_pJ_per_m": 3.3, "mean_spins_with_what_they_induce_μB": {"Mn": 4.21, "Mo": 0.77}, "chief_couplings": [{"pair": "Mn–Mo", "distance_Å": 3.08, "neighbours": 1, "J_meV": 52.8}, {"pair": "Mn–Mo", "distance_Å": 3.57, "neighbours": 2, "J_meV": 30.7}, {"pair": "Mn–Mo", "distance_Å": 3.57, "neighbours": 2, "J_meV": 23.0}, {"pair": "Mn–Mo", "distance_Å": 5.49, "neighbours": 4, "J_meV": 1.1}, {"pair": "Mn–Mn", "distance_Å": 4.55, "neighbours": 4, "J_meV": -2.9}, {"pair": "Mn–Mn", "distance_Å": 5.63, "neighbours": 4, "J_meV": -3.1}, {"pair": "Mn–Mn", "distance_Å": 5.63, "neighbours": 4, "J_meV": 0.5}, {"pair": "Mn–Mn", "distance_Å": 6.43, "neighbours": 2, "J_meV": -5.4}, {"pair": "Mn–Mn", "distance_Å": 6.43, "neighbours": 2, "J_meV": 1.5}, {"pair": "Mo–Mo", "distance_Å": 6.43, "neighbours": 2, "J_meV": -5.0}, {"pair": "Mo–Mo", "distance_Å": 6.43, "neighbours": 2, "J_meV": 0.1}]}, "structure": {"cell": {"a": 4.548, "c": 9.254}, "sites": [["Mn", "2a", 0, 0, 0], ["Ti", "2a", 0, 0, 0.338], ["Mo", "2a", 0, 0, 0.667], ["O", "4c", 0.1992, 0.1992, 0.4973], ["O", "4c", 0.2013, 0.2013, 0.8267], ["O", "4c", 0.2049, 0.2049, 0.173]], "relaxed_in": "r²SCAN+U (U = 1.7 eV on Mn, 1.4 eV on Ti and 2.7 eV on Mo)", "starting_structure": "a calculated one from the Alexandria database"}, "ground_state": {"method": "r²SCAN+U", "program": "dft", "energy_above_hull_meV_per_atom": 62, "magnetic_order": "ferromagnetic"}, "notes_on_the_results": {"notes": ["In this calculation it is an insulator, with a gap of 0.26 eV. That is judged on a k-mesh, between whose points so narrow a gap may close.", "All of one atom's couplings add up to: Mn +132, Mo +157 meV. The model fades them out between 7 and 14 Å, and each sum is of the faded ones, though the chief couplings are given whole.", "In the model this order is stable against every small turn, so no spiral, canting or other order lies lower.", "The magnons are from linear spin-wave theory without anisotropy. Their stiffness is the geometric mean of three principal values that run from 120 to 260 meV Å².", "With the same couplings, quantum spins that all had one S would have mean-field and Curie–Weiss temperatures (S + 1)/S times as large as these classical ones. But the model's moments differ in size, and if the real spins do too, no such factor holds."]}, "run_times": {"this_property": ["r²SCAN single point (18 atoms, 72 k-points, spin-polarised, light settings): 26 s on 4 vCPUs (AMD EPYC).", "r²SCAN single point with exchange couplings (18 atoms, 144 k-points, spin-polarised): 4.8 min on 16 vCPUs (AMD EPYC).", "UppASD, classical Heisenberg Monte Carlo temperature scan with the model's ground state and spin waves (4 spins and 490 couplings per cell, supercells of some thousands of spins): 16 s on 16 vCPUs (Intel Xeon).", "Together these used 82 vCPU-minutes."]}}